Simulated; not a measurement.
{"formula": "Ca4InGa2", "space_group": "R-3m", "property": "electric field gradients and quadrupole couplings", "method": {"name": "r²SCAN", "program": "dft", "known_error": "In our tests on 74 crystals, 83 quadrupole couplings of various elements lay typically 10% from the measured ones, and within 25% four times in five, though small ones can be far off."}, "notes": ["The gradients are for atoms at rest. Vzz is the tensor's principal value of largest size. A coupling is the size of eQVzz/h, for the isotope's tabulated quadrupole moment Q (Stone, IAEA, INDC(NDS)-0833, 2021). A site's number counts its element's sites in the structure's order.", "Spin–orbit coupling is left out, which can move the gradients at and beside In. In our tests it moved some heavy elements' by next to nothing, and Bi's in Bi₂Se₃ by over half."], "caution": "Some of these results are doubtful; see the notes after them.", "structure": {"cell": {"a": 5.221, "c": 25.557}, "sites": [["Ca", "6c", 0, 0, 0.1275], ["Ca", "6c", 0, 0, 0.379], ["In", "3a", 0, 0, 0], ["Ga", "6c", 0, 0, 0.2524]], "relaxed_in": "r²SCAN", "starting_structure": "a calculated one from the Alexandria database"}, "values": {"sites": {"Ca1": {"Vzz_1e21_V_per_m2": -1.38, "asymmetry": 0.0, "isotope": "43Ca", "quadrupole_coupling_size_MHz": 1.36, "highest_NQR_line_MHz": 0.292}, "Ca2": {"Vzz_1e21_V_per_m2": 1.11, "asymmetry": 0.0, "isotope": "43Ca", "quadrupole_coupling_size_MHz": 1.1, "highest_NQR_line_MHz": 0.235}, "In": {"Vzz_1e21_V_per_m2": -0.44, "asymmetry": 0.0, "isotope": "115In", "quadrupole_coupling_size_MHz": 8.13, "highest_NQR_line_MHz": 1.36}, "Ga": {"Vzz_1e21_V_per_m2": -0.24, "asymmetry": 0.0, "Vzz_axis": "along c (towards a neighbouring Ca)", "isotope": "69Ga", "quadrupole_coupling_size_MHz": 0.997, "highest_NQR_line_MHz": 0.498}}}, "ground_state": {"method": "r²SCAN", "program": "dft", "energy_above_hull_meV_per_atom": 92, "magnetic_order": "none"}, "notes_on_the_results": {"notes": ["At Ga, a coarser mesh of k-points changes the gradient by 13%.", "By Löwdin's projections, Ga's p orbital along the axis of Vzz holds 0.92 electrons, and the two across it 0.90 each on average. These counts move charge from anions to cations, so they compare only between sites with like neighbours, and to about 0.03 electron. In our tests an imbalance of under 0.2 electron followed the gradient poorly.", "At Ca1, Ca2 and In, a coarser mesh of k-points may change the gradient by up to a quarter, or by 0.04 × 10²¹ V/m² where it is small."]}, "run_times": {"this_property": ["r²SCAN single point with electric field gradients (7 atoms, 2,048 k-points): 10 s on 16 vCPUs (AMD EPYC).", "r²SCAN single point with electric field gradients (7 atoms, 864 k-points): 21 s on 4 vCPUs (Intel Xeon).", "r²SCAN single point (7 atoms, 500 k-points): 19 s on 4 vCPUs (Intel Xeon).", "Together these used 5.3 vCPU-minutes."]}}